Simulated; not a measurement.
{"formula": "La6AsTe3S2", "space_group": "C2/m", "property": "optical response and colour of a metal", "method": {"name": "r²SCAN+rVV10", "program": "dft", "known_error": "In our tests on 21 metals, its reflectance near 633 nm missed the measured one by 4 percentage points in the median, but by 19 to 28 in copper, TiN and AuAl₂, and in an earlier test by 38 in VN."}, "notes": ["The spectrum is that of independent particles, without local fields or spin–orbit coupling. The free electrons' damping isn't calculated, but taken as 0.1 eV. The transitions between bands are smeared by 0.1 eV, and their lifetimes, which would smooth peaks and dips, are left out.", "A reflectance is a flat surface's at normal incidence, and the colour is that of its mirror reflection in daylight. They and ε are means over polarisations. The film is free-standing and has that mean ε, and the sunlight is AM1.5G. The sphere is far smaller than the wavelength, and a value for a range is a mean over photon energy. The dip is the lowest clear local minimum from 390 to 750 nm, and its place is only rough.", "r²SCAN+rVV10 misplaces the f levels of La, so the transitions from or to them are unreliable.", "The lowest plasmon is taken as the first energy at which ε₁ rises through zero with an ε₂ under 2, or under 5 if that zero is sharp. The strongest peak of energy loss can lie far higher."], "values": {"unscreened_plasma_energy_of_free_electrons_eV": 2.65, "least_unscreened_plasma_energy_over_polarisations_eV": 1.89, "polarisation_of_plasmon_and_onset": "in the direction in which the crystal conducts best", "lowest_plasmon_eV": 1.84, "interband_onset_eV": null, "width_of_clear_window_above_plasmon_eV": 0.0, "reflectance_percent": {"450 nm": 22, "550 nm": 17, "633 nm": 13, "650 nm": 15}, "permittivity_at_633_nm": {"ε1": 1.4, "ε2": 2.4}, "dip_in_reflectance": {"wavelength_nm": 610, "reflectance_percent": 12}, "interband_ε2": {"0.5 eV": 73, "0.75 eV": 24, "1 eV": 26, "1.25 eV": 9.4, "1.5 eV": 4.4, "2 eV": 2.2, "3 eV": 4.9, "5 eV": 8.1}, "colour_CIELAB": {"L*": 47, "a*": -4, "b*": -12, "C*": 12}, "sunlight_absorbed_by_an_opaque_piece_percent": 55, "daylight_through_a_10_nm_film_percent": 73, "width_of_hyperbolic_range_eV": 0.22, "absorption_of_a_small_sphere_in_water_um2_per_um3": {"400 to 700 nm": 14, "700 to 1350 nm": 21}, "mean_interband_ε2_from_800_to_2500_nm": 23}, "structure": {"cell": {"a": 7.523, "b": 13.029, "c": 7.777, "beta": 108.81}, "sites": [["La", "4i", 0.266, 0, 0.7861], ["La", "8j", 0.2405, 0.1683, 0.2155], ["As", "2a", 0, 0, 0], ["Te", "2d", 0, 0.5, 0.5], ["Te", "4h", 0, 0.1651, 0.5], ["S", "4g", 0, 0.3329, 0]], "relaxed_in": "r²SCAN+rVV10", "starting_structure": "a calculated one from the Alexandria database"}, "ground_state": {"method": "r²SCAN+rVV10", "program": "dft", "energy_above_hull_meV_per_atom": 6, "magnetic_order": "none"}, "notes_on_the_results": {"notes": ["The free electrons' plasma energy is 2.65 eV (3.0 along b, 2.9 along a and 1.9 perpendicular to the ab plane). The plasmon is given for light polarised in the direction in which the crystal conducts best. That polarisation's ε₁ first rises through zero at 0.30 eV, but with an ε₂ of 72 that is too damped to count as a plasmon. The lowest zero that is sharp, or has little loss, is the plasmon at 1.84 eV.", "Up to 8 eV, the mean ε₂ of the transitions between bands has local peaks of 76 at 0.5 eV and 8.4 at 5.3 eV. For light polarised in the direction in which the crystal conducts best, the ε₂ of the transitions between bands is already over 1 at 0.3 eV, the lowest energy that is looked at, so no onset is given. It is over 1 at the plasmon, so no clear window, in which it would stay under 1, opens there.", "At 633 nm, depending on the polarisation, the reflectance runs from 11 to 17%, a contrast of 6 points.", "Between 0.5 and 5 eV, a small sphere of it in water absorbs with its most prominent peak at 1.61 eV, where its cross-section for each volume is 53 μm² per μm³ and ε is −3.1 + 2.6i for the polarisation that absorbs most. The sphere's plasmon needs ε₁ near −3.5 and a small ε₂.", "From 0.64 eV to 0.86 eV the crystal is hyperbolic: ε₁ is negative for one polarisation and positive for another, and in both larger in size than ε₂. The loss matters least at 0.80 eV, where ε is −35 + 23i along b and 35 + 23i perpendicular to the ab plane. Its lower end is set by the negative ε₁, and just beyond it ε is −57 + 60i along b. Its upper end is set by the positive ε₁, and just beyond it ε is 34 + 36i perpendicular to the ab plane."]}, "run_times": {"this_property": ["r²SCAN+rVV10 single point with independent-particle optics (12 atoms, 192 k-points, 96-point k-mesh for the optics, 242 bands, k·p interpolation between the k-points): 1.7 min on 16 vCPUs (AMD EPYC)."]}}